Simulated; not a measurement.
{"formula": "Pb3Fe2F12", "space_group": "P-1", "property": "band gap", "method": {"name": "HSE06, without phonons or spin–orbit coupling, but for the values that name the coupling", "program": "dft", "known_error": "In our tests on 44 magnetic insulators of 3d metals, HSE06 missed the measured gap, mostly an edge of absorption, by 0.7 eV on average, and was usually too wide."}, "notes": ["The least direct gap is taken within one spin.", "Excitations within a partly filled d shell can absorb light far below this gap.", "That is with the moments along c, and is only an estimate, since a magnet's band edges may be other states in the two methods.", "Coordinates of k are in the reciprocal axes of the conventional cell.", "The remaining notes are on the crystal's structure and ground state.", "r²SCAN+U can choose the wrong magnetic order, or give one to a crystal that really has none."], "structure": {"cell": {"a": 7.387, "b": 7.597, "c": 9.84, "alpha": 110.18, "beta": 107.99, "gamma": 95.76}, "sites": [["Pb", "2i", 0.0897, 0.2381, 0.4715], ["Pb", "2i", 0.2695, 0.2181, 0.8831], ["Pb", "2i", 0.3112, 0.6796, 0.2997], ["Fe", "2i", 0.1672, 0.7331, 0.9319], ["Fe", "2i", 0.4953, 0.7935, 0.7085], ["F", "2i", 0.0157, 0.7076, 0.0518], ["F", "2i", 0.0126, 0.8901, 0.358], ["F", "2i", 0.0191, 0.5092, 0.7481], ["F", "2i", 0.0564, 0.8996, 0.8414], ["F", "2i", 0.3024, 0.9363, 0.6574], ["F", "2i", 0.3213, 0.5773, 0.5257], ["F", "2i", 0.3233, 0.3508, 0.2232], ["F", "2i", 0.3246, 0.5817, 0.028], ["F", "2i", 0.3436, 0.9618, 0.1192], ["F", "2i", 0.3574, 0.3264, 0.7055], ["F", "2i", 0.3784, 0.144, 0.42], ["F", "2i", 0.379, 0.7563, 0.8522]], "relaxed_in": "r²SCAN+U (U = 2.5 eV on Fe)", "starting_structure": "a calculated one from the Materials Project"}, "values": {"band_gap_eV": 4.39, "gap_type": "between opposite spins", "valence_top_at": "zone-boundary point k = (0.5, 0, −0.5)", "conduction_bottom_at": "zone-boundary point k = (0, 0.5, 0)", "least_direct_gap_eV": 4.43, "least_direct_gap_at": "zone-boundary point k = (0.5, 0, −0.5)", "band_gap_with_spin_orbit_eV": 4.37, "sizes_of_the_largest_moments_within_atomic_spheres_μB": {"Fe": 4.1, "F": 0.11}}, "ground_state": {"method": "r²SCAN+U", "program": "dft", "energy_above_hull_meV_per_atom": 0, "band_gap_eV": 3.38, "band_gap_with_spin_orbit_eV": 3.36, "magnetic_order": "ferrimagnetic"}, "notes_on_the_results": {"notes": ["The valence top is in the spin of the negative moments, and the conduction bottom in the other.", "The gap with spin–orbit coupling is HSE06's, less the 0.02 eV that the coupling takes from the gap in r²SCAN+U on this structure.", "The remaining notes are on the crystal's structure and ground state.", "Its opposed Fe moments are equal, as in an antiferromagnet, and it counts as ferrimagnetic only because no symmetry relates their sites."]}, "run_times": {"this_property": ["HSE06 single point with band energies (34 atoms, 12 k-points, bands at 5 k-points, spin-polarised): 91 s on 16 vCPUs (AMD EPYC)."]}}